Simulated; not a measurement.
{"material": "I4₁/amd Zr₉S₂(001) on Pnnm NiSb₂(101)", "family": "joints between two conductors", "design": {"substrate": "NiSb2", "film": "Zr9S2", "fit": 1}, "method": "One abrupt interface between two stoichiometric slabs in vacuum, at 0 K, with the film strained to the substrate. Indices are on the axes of each space group's standard setting. Each crystal was relaxed beforehand in r²SCAN+rVV10 in VASP. The learned potential PET-MAD ranked its faces and endings, and with D3 chose the arrangement, and but for magnetic metals and some other magnets set the film's thinning and inner displacements and each slab's far face, which DFT holds as they are. r²SCAN+rVV10 in our DFT code (PAW, 480 eV, dipole correction) relaxed up to 6 Å on each side of the interface, and the same atoms of each slab alone, for up to three pairs of endings. The values are those of the pair with the highest work of separation less the cost of its two cuts, which is the potential's less what the bare slabs gain in DFT.", "check_against_measurements": {"summary": "The works were compared with published values for 30 pairs. The 6 pairs of solid elements, whose values rest on estimated surface energies, were 0.27 J/m² off (root mean square), but the 24 of a metal on a carbide, nitride or boride, mostly measured as liquid drops and then raised by 28% (the median by which the solid metals' calculated surface energies exceed their liquids' measured surface tensions), were 1.3 J/m² too high on average, and their differences hardly beat predicting none (1.15 against 1.26 J/m²). The work functions of 41 faces, nearly all of elements, were 0.31 eV off, and 0.11 eV too low on average. Works between other compounds, and the distance, are unchecked. About a fifth of the library was added after this comparison: most of its magnets, ordered alloys and semimetals, every crystal of over 24 atoms, and those with Pr, Nd or a noble gas.", "properties": {"work of separation": {"bar": "missed, with an error in a change of 1.18 J/m², against a bar of 0.45 and 1.44 for predicting no change", "least_change_taken_as_resolved": "1.45 J/m²"}, "contact potential": {"bar": "missed, with an error in a change of 0.41 eV, against a bar of 0.30 and 0.82 for predicting no change", "least_change_taken_as_resolved": "0.45 eV"}}}, "warnings": ["Only those faces of Zr₉S₂ that have small cells were tried, so it may have one of lower energy.", "Nothing tests how far the two crystals would react in time, or whether this interface could be grown. Other faces, endings or oxygen contents can give very different values."], "caution": "Some of these results are doubtful; see the notes after them.", "substrate": {"formula": "NiSb2", "space_group": "Pnnm", "lattice_lengths_A": [5.172, 6.294, 3.848], "face": "(101)", "cells_in_the_ending": 1, "outer_planes_before_relaxing": "Sb₂, Ni₂ at 0.7 Å, Sb₂ at 1.4 Å", "on_the_relaxed_bare_face": "each element's outermost atom lies at a depth of 0.0 Å for Sb and 0.7 Å for Ni", "bare_work_function_eV": 4.74}, "film": {"formula": "Zr9S2", "space_group": "I4_1/amd", "lattice_lengths_A": [9.785, 9.785, 19.189], "face": "(001)", "cells_in_the_ending": 1, "outer_planes_before_relaxing": "Zr₂, Zr₅ at 0.9 Å, Zr at 1.2 Å, Zr₂ at 2.0 Å", "on_the_relaxed_bare_face": "each element's outermost atom lies at a depth of 0.0 Å for Zr and 3.1 Å for S", "note": "The lattice lengths are the unstrained crystal's, and the bare levels the strained film's.", "bare_work_function_eV": 3.61}, "fit": "2 cells of Zr₉S₂(001) on 5 of NiSb₂(101), with [1-10] along [12-1], in 202.9 Å² and 252 atoms; the film is strained by +4.2% and +1.7% in the plane and −2.2% along its normal", "values": {"work_of_separation_J_per_m2": 3.1, "shortest_distance_across_A": 2.6, "contact_potential_eV": -1.12}, "standard_errors": {}, "definitions": {"work_of_separation_J_per_m2": "The energy to part the interface into two relaxed slabs, with the film still strained.", "shortest_distance_across_A": "The shortest distance between an atom of the substrate and one of the film.", "contact_potential_eV": "The film's work function less the substrate's, on the bare faces that join."}, "search": ["the learned potential PET-MAD, with D3's dispersion, relaxed 32 placings of 2 pairs of endings, and has a work of separation of 3.23 J/m² for this one", "NiSb₂ ends, before relaxing and in one cell of its face, in Sb₂, Ni₂ at 0.7 Å, Sb₂ at 1.4 Å", "Zr₉S₂ ends, before relaxing and in one cell of its face, in Zr₂, Zr₅ at 0.9 Å, Zr at 1.2 Å, Zr₂ at 2.0 Å"], "other_endings": ["in the same DFT with Zr₉S₂ ending in Zr₂, Zr₂ at 0.7 Å, S₄ at 1.1 Å, Zr₂ at 1.4 Å, which ranks 1.47 J/m² behind: contact potential −1.18 eV and work of separation 1.64 J/m², with a bare work function of 3.56 eV for Zr₉S₂ and S–Ni nearest across (its joined cell's furthest atom, of Sb, moved 0.70 Å)"], "bonding": "shortest distance across 2.60 Å (Zr–Ni, the film's atom first); contacts within 1.17 times their covalent radii and 0.7 Å of both atoms' shortest: Zr–Ni 9.9 per nm² at 2.60–3.41 Å, Zr–Sb 34.0 per nm² at 2.80–3.55 Å", "structure": {"cell_A": [[-12.589, 6.446, 0.0], [-6.294, -12.893, 0.0], [0.0, 0.0, 38.4]], "symbols": "Sb Sb Ni Ni Sb Sb Sb Sb Ni Ni Sb Sb Sb Sb Ni Ni Sb Sb Sb Sb Ni Ni Sb Sb Sb Sb Ni Ni Sb Sb Sb Sb Ni Ni Sb Sb Sb Sb Ni Ni Sb Sb Sb Sb Ni Ni Sb Sb Sb Sb Ni Ni Sb Sb Sb Sb Ni Ni Sb Sb Sb Sb Ni Ni Sb Sb Sb Sb Ni Ni Sb Sb Sb Sb Ni Ni Sb Sb Sb Sb Ni Ni Sb Sb Sb Sb Ni Ni Sb Sb Sb Sb Ni Ni Sb Sb Sb Sb Ni Ni Sb Sb Sb Sb Ni Ni Sb Sb Sb Sb Ni Ni Sb Sb Sb Sb Ni Ni Sb Sb Zr Zr Zr Zr S S S S Zr Zr Zr Zr Zr Zr Zr Zr Zr Zr Zr Zr Zr Zr Zr Zr Zr Zr S S S S Zr Zr Zr Zr Zr Zr Zr Zr Zr Zr Zr Zr Zr Zr Zr Zr Zr Zr S S S S Zr Zr Zr Zr Zr Zr Zr Zr Zr Zr Zr Zr Zr Zr Zr Zr Zr Zr S S S S Zr Zr Zr Zr Zr Zr Zr Zr Zr Zr Zr Zr Zr Zr Zr Zr Zr Zr S S S S Zr Zr Zr Zr Zr Zr Zr Zr Zr Zr Zr Zr Zr Zr Zr Zr Zr Zr S S S S Zr Zr Zr Zr Zr Zr Zr Zr Zr Zr Zr Zr Zr Zr", "substrate_atoms": 120, "positions_from_the_learned_potential_A": [[-10.38, -0.94, 6.95], [-11.65, -4.16, 6.94], [-12.54, -6.37, 7.73], [-9.49, -3.14, 7.74], [-8.58, -5.47, 8.12], [-7.15, -2.25, 8.12], [-10.35, -2.86, 10.01], [-11.69, -6.08, 10.01], [-12.61, -1.93, 10.6], [-9.42, -5.15, 10.6], [-8.56, -1.01, 11.29], [-7.18, -4.24, 11.29], [-10.37, -5.06, 12.96], [-11.73, -1.77, 13.04], [-12.58, -4.1, 13.73], [-9.45, -0.85, 13.58], [-8.54, -3.14, 14.08], [-7.18, 0.04, 14.39], [-9.49, -0.57, 16.14], [-11.6, -3.95, 16.19], [-12.64, -6.26, 16.85], [-9.18, -3.12, 16.44], [-8.8, -5.57, 16.24], [-9.74, -3.05, 18.78], [-16.67, -7.38, 6.95], [-11.65, 2.29, 6.94], [-12.54, 0.08, 7.73], [-9.49, 3.31, 7.74], [-8.58, 0.98, 8.12], [-13.45, -8.7, 8.12], [-10.35, 3.59, 10.01], [-11.69, 0.37, 10.01], [-12.61, 4.51, 10.6], [-9.42, 1.29, 10.6], [-14.85, -7.46, 11.29], [-7.18, 2.21, 11.29], [-10.41, 1.41, 12.96], [-11.75, 4.69, 13.03], [-12.65, 2.4, 13.67], [-15.75, -7.36, 13.73], [-8.61, 3.15, 14.34], [-13.51, -6.37, 14.35], [-16.77, -6.93, 16.07], [-11.76, 2.7, 16.03], [-12.9, 0.5, 16.88], [-9.31, 2.0, 16.7], [-11.02, 0.99, 18.54], [-14.1, -8.64, 17.0], [-4.08, -0.94, 6.95], [-5.36, -4.16, 6.94], [-6.24, -6.37, 7.73], [-3.2, -3.14, 7.74], [-14.87, 0.98, 8.12], [-13.45, 4.2, 8.12], [-4.05, -2.86, 10.01], [-5.39, -6.08, 10.01], [-6.31, -1.93, 10.6], [-3.13, -5.15, 10.6], [-2.26, -1.01, 11.29], [-13.48, 2.21, 11.29], [-3.97, -4.97, 13.05], [-5.39, -1.83, 13.05], [-6.27, -4.14, 13.69], [-3.15, -0.88, 13.63], [-2.31, -3.07, 14.5], [-0.96, 0.06, 14.36], [-5.03, -1.06, 16.92], [-5.87, -3.98, 16.48], [-6.49, -6.57, 16.6], [-3.38, -2.97, 16.84], [-2.73, -5.31, 16.93], [-0.4, -0.52, 18.25], [-10.38, -7.38, 6.95], [-5.36, 2.29, 6.94], [-6.24, 0.08, 7.73], [-9.49, -9.59, 7.74], [-2.28, 0.98, 8.12], [-7.15, -8.7, 8.12], [-10.35, -9.3, 10.01], [-5.39, 0.37, 10.01], [-12.61, -8.38, 10.6], [-3.13, 1.29, 10.6], [-8.56, -7.46, 11.29], [-7.18, -10.68, 11.29], [-3.99, 1.47, 13.14], [-11.78, -8.31, 13.02], [-6.32, 2.29, 13.71], [-9.48, -7.39, 13.62], [-8.5, -9.62, 14.57], [-7.1, -6.5, 14.1], [-10.79, -7.59, 15.91], [-5.81, 2.18, 16.67], [-7.3, 0.15, 17.14], [-9.65, -9.44, 17.0], [-2.96, 1.11, 17.52], [-7.85, -8.27, 18.3], [-4.08, -7.38, 6.95], [-5.36, -10.61, 6.94], [-18.83, -6.37, 7.73], [-15.79, -3.14, 7.74], [-14.87, -5.47, 8.12], [-13.45, -2.25, 8.12], [-16.64, -2.86, 10.01], [-17.98, -6.08, 10.01], [-6.31, -8.38, 10.6], [-15.72, -5.15, 10.6], [-14.85, -1.01, 11.29], [-13.48, -4.24, 11.29], [-16.61, -5.01, 13.08], [-5.34, -8.44, 12.95], [-6.34, -10.63, 13.72], [-15.71, -0.9, 13.63], [-14.82, -3.16, 14.43], [-13.45, 0.08, 14.4], [-4.32, -7.35, 15.84], [-5.12, -10.02, 17.62], [-6.16, -11.89, 16.33], [-15.51, -2.68, 16.84], [-14.74, -5.03, 17.25], [-13.24, -1.89, 17.58], [-10.17, -6.3, 31.46], [-10.71, 4.22, 31.46], [-11.09, 0.9, 31.23], [-6.68, -12.64, 31.22], [-12.11, -4.35, 31.33], [-10.61, -9.03, 31.29], [-8.8, 2.26, 31.34], [-16.59, -5.94, 31.29], [-4.97, -9.92, 30.65], [-12.79, -1.82, 30.65], [-14.56, -4.52, 30.09], [-6.35, 2.45, 30.09], [-12.21, -7.03, 29.58], [-15.0, -7.93, 29.58], [-12.02, 3.8, 28.79], [-9.87, -8.86, 28.76], [-9.47, 2.03, 28.78], [-17.34, -6.1, 28.76], [-11.43, -4.1, 28.78], [-10.45, -1.04, 28.78], [-16.51, -3.11, 27.84], [-13.84, -2.19, 27.85], [-14.13, -5.82, 27.41], [-13.06, -9.14, 27.42], [-10.93, -6.58, 26.69], [-9.97, 4.51, 26.69], [-16.6, -5.56, 26.36], [-8.57, 2.03, 26.37], [-10.6, -9.4, 26.36], [-12.33, -4.1, 26.37], [-8.17, -8.0, 26.01], [-9.59, -3.74, 26.02], [-8.85, -0.49, 25.39], [-8.91, -11.25, 25.38], [-14.73, -4.03, 24.97], [-6.18, 1.96, 24.97], [-13.6, -7.48, 24.14], [-10.67, -8.4, 24.02], [-11.81, -4.95, 24.02], [-16.53, -6.57, 24.02], [-9.1, 2.88, 24.02], [-12.02, 3.8, 23.89], [-7.75, -9.33, 23.1], [-10.0, -2.37, 23.1], [-7.31, 0.05, 22.65], [-4.13, 1.15, 22.65], [-14.39, -5.28, 21.95], [-6.58, 3.22, 21.94], [-8.96, 1.91, 21.62], [-17.14, -5.72, 21.68], [-11.93, -3.94, 21.69], [-10.18, -9.26, 21.62], [-11.55, -6.76, 21.44], [-9.41, 4.68, 21.39], [-8.38, -7.33, 20.99], [-9.32, -4.45, 21.18], [-9.1, -0.56, 20.35], [-8.67, -11.1, 20.34], [-15.29, -2.89, 19.59], [-16.57, -5.89, 19.22], [-12.58, -4.37, 19.26], [-11.15, -9.3, 19.23], [-8.06, 2.27, 19.19], [-13.69, -7.26, 19.43], [-10.42, -6.31, 18.59], [-10.5, 4.06, 18.39], [-13.32, 3.37, 31.46], [-7.57, -5.45, 31.46], [-7.94, -8.77, 31.23], [-9.82, -2.97, 31.22], [-2.66, -1.12, 31.33], [-13.76, 0.64, 31.29], [-5.65, -7.41, 31.34], [-7.15, -2.72, 31.29], [-8.12, -0.25, 30.65], [-3.34, 1.41, 30.65], [-5.12, -1.3, 30.09], [-15.79, -0.78, 30.09], [-2.76, -3.81, 29.58], [-5.55, -4.71, 29.58], [-8.87, -5.87, 28.79], [-13.01, 0.81, 28.76], [-6.32, -7.64, 28.78], [-7.89, -2.88, 28.76], [-1.99, -0.88, 28.78], [-7.3, -10.71, 28.78], [-7.07, 0.11, 27.84], [-4.39, 1.03, 27.85], [-4.69, -2.6, 27.41], [-3.62, -5.92, 27.42], [-14.08, 3.09, 26.69], [-6.82, -5.16, 26.69], [-7.16, -2.34, 26.36], [-5.43, -7.64, 26.37], [-13.75, 0.27, 26.36], [-2.89, -0.88, 26.37], [-11.32, 1.67, 26.01], [-12.73, 5.93, 26.02], [-5.7, -10.16, 25.39], [-12.05, -1.58, 25.38], [-5.29, -0.81, 24.97], [-15.62, -1.26, 24.97], [-4.16, -4.26, 24.14], [-13.82, 1.27, 24.02], [-2.37, -1.73, 24.02], [-7.08, -3.34, 24.02], [-5.95, -6.79, 24.02], [-8.88, -5.87, 23.89], [-10.87, 0.32, 23.09], [-6.89, -12.08, 23.08], [-16.81, -3.21, 22.69], [-13.61, -2.12, 22.65], [-4.87, -2.02, 21.94], [-3.44, -6.49, 22.02], [-5.79, -7.73, 21.58], [-7.52, -2.44, 21.64], [-2.46, -0.71, 21.65], [-13.3, 0.36, 21.72], [-2.14, -3.61, 21.4], [-6.15, -4.94, 21.42], [-11.57, 2.31, 21.03], [-12.53, 5.16, 20.98], [-6.03, -10.15, 20.4], [-11.77, -1.5, 20.37], [-5.64, 0.58, 19.49], [-6.78, -2.27, 19.17], [-3.17, -1.26, 19.26], [-14.35, 0.16, 19.45], [-4.99, -7.26, 19.08], [-4.24, -4.12, 19.18], [-13.58, 3.02, 18.44], [-7.42, -5.23, 18.7]], "relaxed_positions_A": [[-10.38, -0.94, 6.95], [-11.65, -4.16, 6.94], [-12.54, -6.37, 7.73], [-9.49, -3.14, 7.74], [-8.58, -5.47, 8.12], [-7.15, -2.25, 8.12], [-10.35, -2.86, 10.01], [-11.69, -6.08, 10.01], [-12.61, -1.93, 10.6], [-9.42, -5.15, 10.6], [-8.56, -1.01, 11.29], [-7.18, -4.24, 11.29], [-10.35, -5.06, 12.96], [-11.73, -1.75, 13.06], [-12.54, -4.08, 13.7], [-9.43, -0.9, 13.59], [-8.55, -3.21, 14.16], [-7.17, 0.07, 14.24], [-9.33, -0.75, 16.15], [-11.49, -3.8, 16.11], [-12.47, -5.94, 16.81], [-8.96, -3.43, 16.58], [-9.19, -6.31, 16.16], [-9.93, -3.16, 18.84], [-16.67, -7.38, 6.95], [-11.65, 2.29, 6.94], [-12.54, 0.08, 7.73], [-9.49, 3.31, 7.74], [-8.58, 0.98, 8.12], [-13.45, -8.7, 8.12], [-10.35, 3.59, 10.01], [-11.69, 0.37, 10.01], [-12.61, 4.51, 10.6], [-9.42, 1.29, 10.6], [-14.85, -7.46, 11.29], [-7.18, 2.21, 11.29], [-10.37, 1.39, 13.01], [-11.75, 4.7, 13.04], [-12.63, 2.38, 13.69], [-15.72, -7.3, 13.73], [-8.52, 3.28, 14.14], [-13.42, -6.36, 14.38], [-16.85, -6.89, 16.14], [-11.82, 2.58, 16.11], [-13.06, 0.51, 16.94], [-9.63, 1.57, 17.1], [-11.34, 0.88, 18.77], [-14.8, -9.07, 16.94], [-4.08, -0.94, 6.95], [-5.36, -4.16, 6.94], [-6.24, -6.37, 7.73], [-3.2, -3.14, 7.74], [-14.87, 0.98, 8.12], [-13.45, 4.2, 8.12], [-4.05, -2.86, 10.01], [-5.39, -6.08, 10.01], [-6.31, -1.93, 10.6], [-3.13, -5.15, 10.6], [-2.26, -1.01, 11.29], [-13.48, 2.21, 11.29], [-3.94, -4.98, 13.08], [-5.38, -1.84, 13.05], [-6.27, -4.12, 13.69], [-3.14, -0.88, 13.62], [-2.27, -3.05, 14.51], [-0.97, 0.07, 14.37], [-5.27, -1.29, 17.2], [-6.28, -4.03, 16.5], [-6.58, -6.65, 16.69], [-3.29, -2.85, 16.87], [-2.87, -5.25, 16.97], [-0.61, -0.16, 18.42], [-10.38, -7.38, 6.95], [-5.36, 2.29, 6.94], [-6.24, 0.08, 7.73], [-9.49, -9.59, 7.74], [-2.28, 0.98, 8.12], [-7.15, -8.7, 8.12], [-10.35, -9.3, 10.01], [-5.39, 0.37, 10.01], [-12.61, -8.38, 10.6], [-3.13, 1.29, 10.6], [-8.56, -7.46, 11.29], [-7.18, -10.68, 11.29], [-3.98, 1.48, 13.15], [-11.66, -8.26, 13.09], [-6.31, 2.32, 13.6], [-9.35, -7.28, 13.7], [-8.47, -9.59, 14.52], [-7.0, -6.47, 14.15], [-11.79, -8.3, 16.63], [-6.38, 1.7, 17.12], [-7.79, -0.17, 18.1], [-9.47, -9.1, 16.76], [-3.49, 1.36, 17.69], [-7.91, -8.5, 18.5], [-4.08, -7.38, 6.95], [-5.36, -10.61, 6.94], [-18.83, -6.37, 7.73], [-15.79, -3.14, 7.74], [-14.87, -5.47, 8.12], [-13.45, -2.25, 8.12], [-16.64, -2.86, 10.01], [-17.98, -6.08, 10.01], [-6.31, -8.38, 10.6], [-15.72, -5.15, 10.6], [-14.85, -1.01, 11.29], [-13.48, -4.24, 11.29], [-16.58, -5.0, 13.08], [-5.34, -8.41, 12.97], [-6.32, -10.63, 13.68], [-15.72, -0.91, 13.66], [-14.78, -3.17, 14.42], [-13.48, 0.07, 14.45], [-4.33, -7.42, 15.95], [-5.07, -10.03, 17.68], [-6.2, -11.78, 16.31], [-15.46, -2.79, 16.84], [-14.72, -5.15, 17.21], [-13.3, -1.9, 17.66], [-10.33, -6.39, 31.59], [-10.87, 4.13, 31.59], [-11.25, 0.81, 31.36], [-6.83, -12.72, 31.35], [-12.26, -4.43, 31.46], [-10.77, -9.11, 31.42], [-8.96, 2.17, 31.47], [-16.75, -6.03, 31.42], [-5.13, -10.01, 30.78], [-12.94, -1.9, 30.79], [-14.72, -4.6, 30.22], [-6.5, 2.36, 30.22], [-12.36, -7.12, 29.71], [-15.15, -8.02, 29.71], [-12.18, 3.71, 28.92], [-10.02, -8.95, 28.89], [-9.63, 1.94, 28.91], [-17.49, -6.18, 28.89], [-11.59, -4.18, 28.91], [-10.61, -1.12, 28.91], [-16.67, -3.19, 27.97], [-13.99, -2.27, 27.98], [-14.29, -5.9, 27.54], [-13.22, -9.23, 27.55], [-11.09, -6.67, 26.82], [-10.13, 4.43, 26.82], [-16.76, -5.65, 26.49], [-8.73, 1.95, 26.5], [-10.76, -9.48, 26.49], [-12.49, -4.19, 26.5], [-8.33, -8.09, 26.15], [-9.74, -3.82, 26.15], [-9.01, -0.57, 25.52], [-9.06, -11.34, 25.51], [-14.89, -4.12, 25.1], [-6.34, 1.88, 25.1], [-13.76, -7.57, 24.28], [-10.83, -8.48, 24.15], [-11.97, -5.04, 24.15], [-16.69, -6.65, 24.15], [-9.25, 2.8, 24.15], [-12.18, 3.71, 24.02], [-7.89, -9.42, 23.23], [-10.18, -2.49, 23.23], [-7.49, -0.06, 22.79], [-4.25, 1.04, 22.79], [-14.5, -5.39, 22.04], [-6.75, 3.14, 22.1], [-9.18, 1.79, 21.81], [-17.23, -5.78, 21.79], [-12.11, -4.07, 21.79], [-10.32, -9.35, 21.79], [-11.77, -6.89, 21.5], [-9.47, 4.63, 21.44], [-8.55, -7.45, 21.06], [-9.51, -4.58, 21.22], [-9.29, -0.66, 20.48], [-8.76, -11.25, 20.47], [-15.38, -2.89, 19.62], [-16.48, -5.89, 19.35], [-12.72, -4.5, 19.33], [-11.19, -9.48, 19.4], [-8.34, 2.19, 19.44], [-13.68, -7.52, 19.16], [-10.58, -6.52, 18.7], [-10.84, 4.12, 18.57], [-13.48, 3.28, 31.59], [-7.72, -5.53, 31.59], [-8.1, -8.86, 31.36], [-9.98, -3.05, 31.35], [-2.82, -1.21, 31.46], [-13.92, 0.56, 31.42], [-5.81, -7.5, 31.47], [-7.31, -2.8, 31.42], [-8.28, -0.34, 30.78], [-3.5, 1.32, 30.79], [-5.28, -1.38, 30.22], [-15.95, -0.86, 30.22], [-2.92, -3.89, 29.71], [-5.71, -4.79, 29.71], [-9.03, -5.96, 28.92], [-13.17, 0.72, 28.89], [-6.48, -7.73, 28.91], [-8.05, -2.96, 28.89], [-2.15, -0.96, 28.91], [-7.46, -10.79, 28.91], [-7.23, 0.03, 27.97], [-4.55, 0.95, 27.98], [-4.85, -2.68, 27.54], [-3.78, -6.0, 27.55], [-14.24, 3.0, 26.82], [-6.98, -5.24, 26.82], [-7.32, -2.42, 26.49], [-5.59, -7.72, 26.5], [-13.9, 0.18, 26.49], [-3.05, -0.97, 26.5], [-11.48, 1.58, 26.15], [-12.89, 5.84, 26.15], [-5.86, -10.24, 25.52], [-12.21, -1.67, 25.51], [-5.45, -0.89, 25.1], [-15.78, -1.34, 25.1], [-4.32, -4.34, 24.28], [-13.98, 1.19, 24.15], [-2.52, -1.82, 24.15], [-7.24, -3.43, 24.15], [-6.11, -6.87, 24.15], [-9.04, -5.96, 24.02], [-11.04, 0.24, 23.23], [-7.02, -12.15, 23.22], [-16.97, -3.3, 22.82], [-13.74, -2.2, 22.8], [-5.04, -2.16, 22.06], [-3.6, -6.53, 22.11], [-5.95, -7.83, 21.72], [-7.75, -2.57, 21.8], [-2.6, -0.83, 21.8], [-13.46, 0.3, 21.83], [-2.32, -3.66, 21.48], [-6.32, -5.04, 21.47], [-11.74, 2.3, 21.15], [-12.68, 5.19, 21.0], [-6.09, -10.25, 20.44], [-11.98, -1.62, 20.47], [-5.81, 0.43, 19.82], [-7.04, -2.49, 19.34], [-3.3, -1.27, 19.4], [-14.42, 0.23, 19.49], [-5.23, -7.29, 19.24], [-4.41, -4.13, 19.21], [-13.75, 3.14, 18.48], [-7.72, -5.41, 18.67]], "largest_force_eV_per_A": 0.073}, "notes_on_the_results": {"warnings": ["The joined cell has rearranged, moving an atom of Sb in NiSb₂ by 3.2 Å, and another search could end elsewhere.", "The crystals have begun to react or mix, and the values include that. These atoms have lost at least half of their shortest bonds to their own crystal, and are bonded to the other: 1 Sb of NiSb₂ (from Ni to Zr)."]}, "run_times": ["structure search with the learned potential PET-MAD and D3 (252 atoms): 724 s on 16 vCPUs (AMD EPYC).", "r²SCAN+rVV10 relaxation of a slab in our DFT code (252 atoms): 3,371 s on 60 vCPUs (Intel Xeon).", "r²SCAN+rVV10 single point of a slab in our DFT code, 5 runs (120 to 252 atoms): 140 to 858 s each on 16 vCPUs (Intel Xeon).", "r²SCAN+rVV10 relaxation of a slab in our DFT code, 4 runs (120 to 252 atoms): 401 to 2,180 s each on 16 vCPUs (Intel Xeon).", "r²SCAN+rVV10 relaxation of a slab in our DFT code, with no result as it stopped with an error, 2 runs: 444 to 499 s each on 16 vCPUs (Intel Xeon)."]}